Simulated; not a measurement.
{"subject": "A step of wet etching: the Si–N bond of Si(CH₃)(OH)₂–NHSiH₃, attacked in water by two HF, with 3 further water molecules", "context": "The cluster is a free molecule that stands for one site of SiCN, with no lattice to hold it. The etchant is met in concentrated HF. Clusters and etchants are crossed systematically, so this needn't be a workable etch, and one step's rate isn't a film's etch rate.", "cluster_smiles": "C[Si:1](O)(O)[NH:2][SiH3]", "etchant_smiles": "[FH:3].F", "numbered_atoms": "1 is the centre, 2 leaves it, and 3 or an atom like it attacks. Protons on N, O, S and halogens are free to move, so the names are of the starting forms.", "total_charge": 0, "method": {"search": "A learned potential (OrbMol-v2), with a correction for the solvent that we fitted to DFT, searched at random for the complexes, intermediates and saddles, with protons passing directly or by way of the other molecules. It kept only paths on which the named etchant breaks the named bond, though a water may bind the centre too, and which leave the cluster's other bonds whole. So an attack by another of the molecules, on another bond or on a capping group may be faster. Most of that search ran on a quicker network that we taught to copy the potential, which then refined the lowest. All structures are closed shells, so no path by way of radicals, or of the solid's own electrons and holes, was searched.", "structures_and_vibrations": "B3LYP-D4 in PySCF, in a C-PCM continuum of water with SMD's radii (but at least 2 Å for metals), then converged the lowest candidates, followed each saddle downhill to both its ends by relaxations in short steps, and gave the vibrations, by differences of its forces. Its basis is def2-SVP on H to F, and def2-TZVP on heavier atoms without the main groups' f functions, with diffuse functions on N, chalcogens and halogens. Every structure, vibration and energy here is from DFT or beyond. ", "energies": "Final energies are single points by PySCF, in the def2-TZVPD basis with density fitting, in SMD's continuum of water at 25 °C, with SMD18's radii for Br and I and at least 2 Å for each metal. Elements past Kr have def2's scalar-relativistic core potentials, and there is no other relativity, no spin–orbit coupling and no counterpoise correction. The second continuum is C-PCM, with 1.2 times the van der Waals radii (1.32 Å for H, and at least 2.4 Å for metals) and no surface tensions. The values in a vacuum are on the same structures. There most ions with two or more negative charges don't bind their last electrons, which only the basis holds in. CCSD(T) is a composite estimate of its basis limit in a vacuum, with ωB97M-V's solvation energy added: Hartree–Fock in quadruple zeta, MP2's correlation extrapolated from triple and quadruple zeta (both by PySCF), and Psi4's DLPNO-CCSD(T) less its local MP2 in triple zeta, with its normal cut-offs, but for a tight one on pairs and looser ones on triples. The bases are jun-cc-pV(n+d)Z for H, B to F and Al to Cl, cc-pwCVnZ for the d block, and aug-cc-pwCVnZ less its highest diffuse shell for the heavier p block, with core potentials from Cu on. The d block's outer cores and the heavier p block's d shells are correlated, and other cores are frozen. On 14 small reactions of ours, the local approximation was 0.014 eV (0.6% of their mean size) from canonical CCSD(T) on average, and at most 0.04 eV (3%), and bound every complex a little too weakly.", "charges_and_bond_orders": "Charges, Wiberg's bond orders (both in intrinsic atomic orbitals) and frontier levels are ωB97M-V's in SMD. Atoms are numbered by their lines in that point's own structure, and angles are in degrees.", "free_energies": "A free energy adds to each method's energy the zero-point and thermal terms of a rigid rotor and harmonic oscillator, with Grimme's free-rotor entropy for soft modes, at 1 mol/L. Each state is the lowest arrangement that was found for it, with no symmetry number or entropy of conformers, so values are for one bond. Changes of conformer and of hydrogen bonds, the moves of protons away from an intermediate's centre or within the reactants' and products' complexes, and a metal's uptake of water are all taken to be fast.", "barriers_and_rates": "The barrier is the largest rise in free energy along the path, from the separate reactants, their complex, or any intermediate that is reached before that rise's top. B3LYP-D4, with estimated thermal terms, judges which minima off the path are so reached. But where such a minimum seemed deep enough to raise the barrier, and its way in lay within about 30 kJ/mol of that top, ωB97M-V at 25 °C settles it for all methods. Every method's barrier is along the path that is lowest by ωB97M-V, which needn't be its own lowest. Rates are Eyring's, with no tunnelling or recrossing. The continuum is that of pure water at 25 °C at every temperature, which is a rough stand-in for a hot or concentrated bath, and its own entropy is counted in the energy. Bringing molecules together costs a gas's entropy here, so a barrier from the separate reactants probably grows too fast with temperature, by roughly 15 kJ/mol in 100 K, and these rates give no reliable activation energy."}, "known_errors": "These calculations missed their check against measurements, in every method. On 31 measured rates of molecules in water, ωB97M-V's barriers are 13 kJ/mol (17%) off on average, which is over a hundredfold in rate. It orders 49 of 53 clearly different pairs of molecules' rates rightly, but its differences are about as far off as the measured ones are large. Against 19 etch rates of Si, Ge and their compounds, each taken as one site's barrier, it's 27 kJ/mol (30%) off, and orders only 16 of 21 clear pairs rightly, so it doesn't predict selectivities. Its 22 activation energies are 30 kJ/mol (51%) too low on average. No molecule tested an oxidation, fluoride's attack on Si, or any bond of Si or Ge but Si–O, and nothing tested HfO₂, ZrO₂, a low-k film or any III–V compound but AlN. For Si–N bonds, ωB97M-V's barriers are 38 kJ/mol (40%) too low on average against six etch rates of silicon nitride, and they wrongly make it faster than silica in dilute HF. In our own tests, three new searches in place of the one, with an earlier and less thorough way of following them up, moved 102 barriers by 4 kJ/mol (6%) on average, 13 of them by over 10, and by at most 26. Converging and vibrating the structures again in a triple-zeta basis on every atom moved 21 smaller cases' barriers by 1.2 kJ/mol (1.4%) on average, and by at most 4. The forces leave out the grid's response. Adding it, on a finer grid, moved 34 structures' free energies by 0.3 kJ/mol on average (0.4% of a typical barrier), and by at most 3.", "separate_reactants": {"about": "The zero of every level is the cluster alone at 1 mol/L, and the etchant together with its waters at 1 mol/L, each in the continuum. That leaves out the coming together of HF and HF from a dilute bath, whose free energy is +4 kJ/mol by ωB97M-V at 1 mol/L, from three waters round each.", "cluster": {"centre": "Si2", "centre's_charge": 1.8, "centre's_neighbours": [{"atoms": "Si2–N5", "group": "NH(Si), which leaves", "length_ang": 1.716, "bond_order": 0.78, "charge": -1.21, "hydrogen_bonds_accepted": 0}, {"atoms": "Si2–C1", "group": "CH₃", "length_ang": 1.847, "bond_order": 0.8, "charge": -0.94, "angle_from_the_leaving_atom": 115}, {"atoms": "Si2–O3", "group": "OH", "length_ang": 1.658, "bond_order": 0.73, "charge": -0.91, "hydrogen_bonds_accepted": 0, "angle_from_the_leaving_atom": 102}, {"atoms": "Si2–O4", "group": "OH", "length_ang": 1.66, "bond_order": 0.74, "charge": -0.91, "hydrogen_bonds_accepted": 0, "angle_from_the_leaving_atom": 112}], "highest_filled_eV": -9.726, "lowest_empty_eV": 0.77, "imaginary_modes_counted_as_real_per_cm": ["8i"]}, "etchant_with_its_waters": {"molecules": "2 HF + 3 H₂O", "highest_filled_eV": -11.835}}, "mechanism": "associative: the centre takes a new group, and the bond breaks afterwards", "lowest_path_found": [{"point": "the reactants' complex", "molecules": "Si₂CH₁₀NO₂⁺ + HF₂⁻ + 3 H₂O", "free_energy_at_25_C_kJ_per_mol": {"ωB97M-V": 19.8, "PBE0-D3(BJ)": 14.5, "r²SCAN-D4": 13.7, "LC-ωPBE-D3(BJ)": 18.6, "ωB97M-V in C-PCM": 24.1}, "energy_without_thermal_terms_by_ωB97M-V_kJ_per_mol": -53.9, "centre": "Si2", "centre's_charge": 1.8, "centre's_neighbours": [{"atoms": "Si2–N5", "group": "NH₂(Si), which leaves", "length_ang": 1.855, "bond_order": 0.54, "charge": -0.98, "hydrogen_bonds_accepted": 0}, {"atoms": "Si2–C1", "group": "CH₃", "length_ang": 1.833, "bond_order": 0.85, "charge": -0.93, "angle_from_the_leaving_atom": 108}, {"atoms": "Si2–O3", "group": "OH", "length_ang": 1.621, "bond_order": 0.84, "charge": -0.92, "hydrogen_bonds_accepted": 0, "angle_from_the_leaving_atom": 106}, {"atoms": "Si2–O4", "group": "OH", "length_ang": 1.62, "bond_order": 0.82, "charge": -0.93, "hydrogen_bonds_accepted": 0, "angle_from_the_leaving_atom": 104}]}, {"point": "saddle 1", "what": "Between the two ends of its descents, Si2–F7 forms.", "unstable_mode_per_cm": "126i", "that_mode_mostly_changes": ["Si2–F7"], "free_energy_at_25_C_kJ_per_mol": {"ωB97M-V": 38.9, "PBE0-D3(BJ)": 43.0, "r²SCAN-D4": 37.6, "LC-ωPBE-D3(BJ)": 40.8, "ωB97M-V in C-PCM": 41.4}, "energy_without_thermal_terms_by_ωB97M-V_kJ_per_mol": -28.5, "centre": "Si2", "centre's_charge": 1.78, "centre's_neighbours": [{"atoms": "Si2–N5", "group": "NH₂(Si), which leaves", "length_ang": 1.875, "bond_order": 0.53, "charge": -0.95, "hydrogen_bonds_accepted": 0}, {"atoms": "Si2–C1", "group": "CH₃", "length_ang": 1.846, "bond_order": 0.83, "charge": -0.92, "angle_from_the_leaving_atom": 104}, {"atoms": "Si2–O3", "group": "OH", "length_ang": 1.644, "bond_order": 0.78, "charge": -0.9, "hydrogen_bonds_accepted": 0, "angle_from_the_leaving_atom": 95}, {"atoms": "Si2–O4", "group": "OH", "length_ang": 1.635, "bond_order": 0.77, "charge": -0.89, "hydrogen_bonds_accepted": 1, "angle_from_the_leaving_atom": 96}, {"atoms": "Si2–F7", "group": "F", "length_ang": 2.397, "bond_order": 0.15, "charge": -0.62, "hydrogen_bonds_accepted": 1, "angle_from_the_leaving_atom": 171}]}, {"point": "intermediate 1", "what": "an adduct", "molecules": "Si₂CH₁₀NO₂F + HF + 3 H₂O", "free_energy_at_25_C_kJ_per_mol": {"ωB97M-V": -0.4, "PBE0-D3(BJ)": 4.9, "r²SCAN-D4": -2.1, "LC-ωPBE-D3(BJ)": 3.6, "ωB97M-V in C-PCM": 3.8}, "energy_without_thermal_terms_by_ωB97M-V_kJ_per_mol": -80.1, "centre": "Si2", "centre's_charge": 1.8, "centre's_neighbours": [{"atoms": "Si2–N5", "group": "NH₂(Si), which leaves", "length_ang": 2.076, "bond_order": 0.36, "charge": -0.94, "hydrogen_bonds_accepted": 0}, {"atoms": "Si2–C1", "group": "CH₃", "length_ang": 1.866, "bond_order": 0.79, "charge": -0.92, "angle_from_the_leaving_atom": 92}, {"atoms": "Si2–O3", "group": "OH", "length_ang": 1.687, "bond_order": 0.69, "charge": -0.88, "hydrogen_bonds_accepted": 1, "angle_from_the_leaving_atom": 84}, {"atoms": "Si2–O4", "group": "OH", "length_ang": 1.674, "bond_order": 0.7, "charge": -0.88, "hydrogen_bonds_accepted": 1, "angle_from_the_leaving_atom": 83}, {"atoms": "Si2–F7", "group": "F", "length_ang": 1.711, "bond_order": 0.51, "charge": -0.65, "hydrogen_bonds_accepted": 0, "angle_from_the_leaving_atom": 174}]}, {"point": "saddle 2", "what": "Between the two ends of its descents, Si2–N5 breaks.", "unstable_mode_per_cm": "90i", "that_mode_mostly_changes": ["Si2–N5"], "free_energy_at_25_C_kJ_per_mol": {"ωB97M-V": 3.5, "PBE0-D3(BJ)": 10.1, "r²SCAN-D4": 2.3, "LC-ωPBE-D3(BJ)": 11.9, "ωB97M-V in C-PCM": 5.9}, "energy_without_thermal_terms_by_ωB97M-V_kJ_per_mol": -70.7, "centre": "Si2", "centre's_charge": 1.85, "centre's_neighbours": [{"atoms": "Si2–N5", "group": "NH₂(Si), which leaves", "length_ang": 2.518, "bond_order": 0.17, "charge": -0.98, "hydrogen_bonds_accepted": 0}, {"atoms": "Si2–C1", "group": "CH₃", "length_ang": 1.851, "bond_order": 0.81, "charge": -0.93, "angle_from_the_leaving_atom": 83}, {"atoms": "Si2–O3", "group": "OH", "length_ang": 1.669, "bond_order": 0.71, "charge": -0.88, "hydrogen_bonds_accepted": 1, "angle_from_the_leaving_atom": 78}, {"atoms": "Si2–O4", "group": "OH", "length_ang": 1.65, "bond_order": 0.74, "charge": -0.89, "hydrogen_bonds_accepted": 1, "angle_from_the_leaving_atom": 80}, {"atoms": "Si2–F7", "group": "F", "length_ang": 1.665, "bond_order": 0.57, "charge": -0.62, "hydrogen_bonds_accepted": 0, "angle_from_the_leaving_atom": 175}]}, {"point": "the products' complex", "molecules": "SiCH₅O₂F + SiH₆N⁺ + F⁻ + 3 H₂O", "free_energy_at_25_C_kJ_per_mol": {"ωB97M-V": -43.4, "PBE0-D3(BJ)": -44.3, "r²SCAN-D4": -50.0, "LC-ωPBE-D3(BJ)": -41.2, "ωB97M-V in C-PCM": -42.3}, "energy_without_thermal_terms_by_ωB97M-V_kJ_per_mol": -115.5, "centre": "Si2", "centre's_charge": 1.88, "centre's_neighbours": [{"atoms": "Si2–N5", "group": "NH₃(Si), which leaves", "length_ang": 4.441, "bond_order": 0, "charge": -0.8, "hydrogen_bonds_accepted": 0}, {"atoms": "Si2–C1", "group": "CH₃", "length_ang": 1.837, "bond_order": 0.81, "charge": -0.94}, {"atoms": "Si2–O3", "group": "OH", "length_ang": 1.621, "bond_order": 0.81, "charge": -0.95, "hydrogen_bonds_accepted": 0}, {"atoms": "Si2–O4", "group": "OH", "length_ang": 1.632, "bond_order": 0.78, "charge": -0.93, "hydrogen_bonds_accepted": 0}, {"atoms": "Si2–F8", "group": "F", "length_ang": 1.637, "bond_order": 0.6, "charge": -0.6, "hydrogen_bonds_accepted": 0}]}], "barrier": {"at_25_C_kJ_per_mol": {"ωB97M-V": 38.9, "PBE0-D3(BJ)": 43.0, "r²SCAN-D4": 37.6, "LC-ωPBE-D3(BJ)": 40.8, "ωB97M-V in C-PCM": 41.4}, "range_over_the_methods_kJ_per_mol": 5.4, "that_range_as_percent_of_ωB97M-V's_barrier": 14, "by_ωB97M-V_it_runs": "from the separate reactants to saddle 1", "its_parts_by_ωB97M-V_kJ_per_mol": {"energy_in_a_vacuum": -11.5, "the_continuum": -17.0, "zero_point_energy": 12.1, "thermal_enthalpy": -0.2, "minus_T_times_entropy": 55.4}, "the_same_rise_by_the_structures'_B3LYP-D4_kJ_per_mol": 39.6}, "rates": [{"celsius": 25, "barrier_by_ωB97M-V_kJ_per_mol": 38.9, "log10_of_the_rate_per_second_with_1_mol_per_L_of_etchant_with_its_parts_together": {"ωB97M-V": 6.0, "PBE0-D3(BJ)": 5.3, "r²SCAN-D4": 6.2, "LC-ωPBE-D3(BJ)": 5.6, "ωB97M-V in C-PCM": 5.5}}, {"celsius": 80, "barrier_by_ωB97M-V_kJ_per_mol": 49.6, "log10_of_the_rate_per_second_with_1_mol_per_L_of_etchant_with_its_parts_together": {"ωB97M-V": 5.5, "PBE0-D3(BJ)": 4.9, "r²SCAN-D4": 5.7, "LC-ωPBE-D3(BJ)": 5.3, "ωB97M-V in C-PCM": 5.2}}], "net_reaction": {"about": "That bond's reaction with the neutral reagent, between separate molecules in the continuum with no explicit water, each at 1 mol/L but for water, which is pure. Against eight measured equilibria, ωB97M-V's net reactions are 28 kJ/mol (109%) too favourable for the four in which HF replaces a borate's OH, and 6 (47%) off on average for the rest. Against the NBS tables (Wagman et al., J. Phys. Chem. Ref. Data 11, Suppl. 2, 1982), ωB97M-V in SMD hydrates a lone HF 14 kJ/mol (43%) too weakly, and a water 4 kJ/mol (16%) too strongly, which by itself makes the side with HF too high.", "smiles": "C[Si](O)(O)N[SiH3] + F >> C[Si](O)(O)F + N[SiH3]", "free_energy_at_25_C_kJ_per_mol": {"ωB97M-V": -77.1, "PBE0-D3(BJ)": -72.8, "r²SCAN-D4": -81.3, "LC-ωPBE-D3(BJ)": -72.3, "CCSD(T)": -75.5, "ωB97M-V in C-PCM": -78.0}, "energy_without_thermal_terms_by_ωB97M-V_kJ_per_mol": -72.3}, "starts_in_the_search": 9633, "series": ["Si(OH)₂R–NHSiH₃, in which what changes is the group R on the centre", "Si(CH₃)(OH)₂–NHSiH₃ with each etchant"], "structures_ang": {"the separate cluster": ["C -0.008 -0.549 2.143", "Si 0.574 -0.243 0.418", "O 1.085 1.316 0.178", "O 1.817 -1.319 0.195", "N -0.629 -0.401 -0.797", "Si -1.190 0.758 -1.954", "H 0.818 -0.447 2.865", "H -0.801 0.164 2.418", "H -0.417 -1.569 2.237", "H 1.729 1.692 0.794", "H 2.208 -1.370 -0.691", "H -1.064 -1.321 -0.870", "H -2.268 0.112 -2.743", "H -0.120 1.199 -2.888", "H -1.734 1.979 -1.305"], "the reactants' complex": ["C -2.925 0.381 -1.915", "Si -1.589 -0.113 -0.762", "O -2.200 -0.771 0.587", "O -0.430 -0.959 -1.515", "N -0.717 1.430 -0.216", "Si 0.464 2.198 -1.380", "F -0.717 -1.476 2.579", "F 0.566 -3.289 1.941", "O 0.690 0.762 2.062", "O 1.599 -2.074 -0.293", "O 3.085 0.006 0.828", "H -2.513 0.876 -2.807", "H -3.489 -0.508 -2.241", "H -3.626 1.073 -1.422", "H -1.634 -1.061 1.357", "H 0.345 -1.384 -1.026", "H -1.420 2.125 0.078", "H 1.681 1.369 -1.338", "H -0.174 2.196 -2.710", "H 0.705 3.567 -0.883", "H -0.185 1.203 0.683", "H -0.024 -2.478 2.253", "H 0.246 -0.071 2.343", "H 1.567 0.488 1.715", "H 1.271 -2.573 0.485", "H 2.168 -1.366 0.085", "H 3.373 0.669 0.180", "H 3.882 -0.219 1.334"], "saddle 1": ["C -2.386 -0.517 -0.066", "Si -0.738 0.090 0.506", "O -0.575 0.695 2.025", "O 0.593 -0.579 -0.168", "N -0.556 1.753 -0.341", "Si -0.143 1.726 -2.115", "F -0.828 -1.870 1.882", "F -0.865 -3.992 1.033", "O 3.039 0.627 0.284", "O 1.743 3.004 0.727", "O 0.806 -3.121 -0.860", "H -3.102 -0.517 0.769", "H -2.790 0.119 -0.869", "H -2.304 -1.545 -0.448", "H -0.634 0.011 2.712", "H 0.646 -1.552 -0.407", "H -1.402 2.315 -0.178", "H -0.871 0.599 -2.727", "H -0.592 3.021 -2.666", "H 1.318 1.572 -2.209", "H 0.216 2.282 0.144", "H -0.862 -2.977 1.454", "H 3.455 0.219 1.058", "H 2.215 0.107 0.131", "H 2.304 2.192 0.655", "H 1.678 3.186 1.677", "H 0.183 -3.584 -0.251", "H 0.452 -3.266 -1.751"], "intermediate 1": ["C -1.729 -1.511 1.943", "Si -0.773 -0.985 0.429", "O 0.280 -2.079 -0.307", "O -0.700 0.622 -0.033", "N 0.890 -0.488 1.567", "Si 0.768 1.020 2.535", "F -2.043 -1.349 -0.660", "F 0.205 2.051 -3.440", "O -2.189 1.620 -2.103", "O 2.516 -1.067 -1.610", "O 1.443 1.416 -1.498", "H -1.144 -1.561 2.872", "H -2.567 -0.813 2.105", "H -2.168 -2.505 1.761", "H -0.158 -2.635 -0.969", "H -1.355 0.922 -0.712", "H 1.692 -0.420 0.928", "H 1.212 2.142 1.688", "H 1.657 0.887 3.713", "H -0.628 1.184 2.982", "H 1.101 -1.296 2.163", "H -2.621 2.465 -1.905", "H -1.421 1.853 -2.666", "H 1.750 -1.515 -1.179", "H 0.784 1.764 -2.614", "H 2.578 -1.461 -2.493", "H 0.710 1.191 -0.867", "H 1.911 0.547 -1.629"], "saddle 2": ["C -1.871 -1.163 2.032", "Si -1.074 -0.959 0.375", "O 0.076 -2.084 -0.072", "O -0.835 0.560 -0.222", "N 0.895 -0.247 1.773", "Si 0.867 1.395 2.391", "F -2.291 -1.461 -0.645", "F 0.497 1.558 -3.648", "O -2.014 1.311 -2.522", "O 2.507 -1.347 -1.212", "O 1.501 1.133 -1.525", "H -1.892 -0.213 2.585", "H -2.907 -1.518 1.918", "H -1.319 -1.895 2.642", "H -0.258 -2.778 -0.662", "H -1.373 0.816 -1.021", "H 1.695 -0.430 1.163", "H 1.827 1.592 3.510", "H -0.492 1.698 2.895", "H 1.227 2.311 1.288", "H 0.915 -0.966 2.501", "H -2.455 2.173 -2.484", "H -1.192 1.467 -3.035", "H 2.642 -1.862 -2.022", "H 0.975 1.359 -2.733", "H 1.672 -1.693 -0.820", "H 0.709 0.992 -0.948", "H 1.965 0.253 -1.503"], "the products' complex": ["C -0.349 2.007 -3.185", "Si -0.865 1.441 -1.515", "O -1.234 -0.138 -1.533", "O 0.272 1.868 -0.426", "N 1.732 -1.069 1.070", "Si 2.643 -0.662 -0.459", "F -2.242 -1.429 0.377", "F -2.230 2.238 -1.088", "O 0.152 1.036 2.108", "O -2.332 0.124 2.423", "O -0.222 -2.994 0.732", "H -0.137 3.088 -3.182", "H -1.137 1.809 -3.928", "H 0.565 1.479 -3.501", "H 2.360 -1.388 1.819", "H 1.023 -1.846 0.920", "H 1.190 -0.265 1.470", "H 3.630 -1.748 -0.616", "H 1.657 -0.651 -1.549", "H 3.288 0.644 -0.236", "H 0.191 1.620 0.532", "H 0.429 1.621 2.829", "H -1.647 -0.627 -0.749", "H -0.772 0.724 2.324", "H -2.471 -0.422 3.211", "H -2.342 -0.513 1.649", "H -1.035 -2.430 0.578", "H -0.117 -3.520 -0.075"]}, "run_times": ["search by a learned potential (OrbMol-v2) plus a model of solvation (28 atoms): 900 s on 32 vCPUs (AMD EPYC).", "convergence of saddles, with the descents to their ends, by B3LYP-D4 in C-PCM water, in PySCF, 2 runs (28 atoms): 731 to 745 s each on 8 vCPUs (Intel Xeon).", "relaxation of the lowest candidates by B3LYP-D4 in C-PCM water, in PySCF, 3 runs (28 atoms): 402 to 663 s each on 8 vCPUs (AMD EPYC, Intel Xeon).", "vibrations by B3LYP-D4 in C-PCM water, in PySCF, 6 runs (15 to 28 atoms): 146 to 1,520 s each on 16 vCPUs (AMD EPYC, Intel Xeon).", "search by a learned potential (OrbMol-v2) plus a model of solvation, 2 runs (13 to 15 atoms): 159 to 196 s each on 16 vCPUs (AMD EPYC).", "relaxation of the lowest candidates by B3LYP-D4 in C-PCM water, in PySCF, 5 runs (2 to 15 atoms): 12 to 168 s each on 4 vCPUs (AMD EPYC).", "vibrations by B3LYP-D4 in C-PCM water, in PySCF, 4 runs (2 to 13 atoms): 7 to 175 s each on 4 vCPUs (AMD EPYC, Intel Xeon).", "search by a learned potential (OrbMol-v2) plus a model of solvation, 3 runs (2 to 10 atoms): 11 to 195 s each on 4 vCPUs (AMD EPYC).", "def2-TZVPD single points in PySCF, in four functionals in SMD water, and in ωB97M-V also in C-PCM and a vacuum, 10 runs (2 to 28 atoms): 11 to 1,003 s each on 4 vCPUs (AMD EPYC, Intel Xeon)."]}